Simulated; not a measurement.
{"formula": "La4Sb3Te", "space_group": "P2/c", "property": "relaxed structure and formation energy", "method": {"name": "r²SCAN+rVV10", "program": "dft"}, "notes": ["A learned potential took the relaxation's first steps, and DFT finished it. No distortion of lower symmetry was looked for, except any that an order of spins or orbitals brings, so the crystal may be unstable against one.", "The values with spin–orbit coupling rest on a further run, with no atom moved. All the others leave it out.", "The hull is built from a list of measured and predicted phases of these elements, in the same method. Most of those were relaxed by a learned potential and then loosely by DFT, which in a few left the potential's cell as it was.", "The states at the Fermi level are averaged over about 0.1 eV.", "A label such as La1 counts that element's sites, in the structure's order.", "The formation energy is relative to double hcp La, rhombohedral Sb and trigonal Te."], "structure": {"cell": {"a": 7.976, "b": 9.215, "c": 7.976, "beta": 109.44}, "sites": [["La", "4g", 0.2438, 0.1285, 0.0004], ["La", "4g", 0.2478, 0.3783, 0.497], ["Sb", "2e", 0, 0.124, 0.25], ["Sb", "2e", 0, 0.6259, 0.25], ["Sb", "2f", 0.5, 0.3739, 0.25], ["Te", "2f", 0.5, 0.8759, 0.25]], "relaxed_in": "r²SCAN+rVV10", "before_relaxation": {"source": "a guess, made by putting other elements into another crystal's structure, and relaxing or resizing it with learned potentials", "space_group": "P2/c", "cell": {"a": 8.006, "b": 9.255, "c": 8.011, "beta": 109.52}, "sites": [["La", "4g", 0.2436, 0.1284, 0.0009], ["La", "4g", 0.2485, 0.3787, 0.4967], ["Sb", "2e", 0, 0.124, 0.25], ["Sb", "2e", 0, 0.6262, 0.25], ["Sb", "2f", 0.5, 0.3734, 0.25], ["Te", "2f", 0.5, 0.8757, 0.25]]}}, "values": {"formation_energy_eV_per_atom": -1.641, "energy_above_hull_meV_per_atom": 0, "cohesive_energy_eV_per_atom": 5.12, "band_gap_eV": 0.0, "states_at_fermi_level_per_eV_per_atom": 0.3, "unenhanced_sommerfeld_coefficient_mJ_per_K2_per_mol_of_atoms": 0.71, "density_g_per_cm3": 6.3, "volume_Å3_per_atom": 34.55, "magnetic_order": "none", "formation_energy_with_spin_orbit_eV_per_atom": -1.643, "band_gap_with_spin_orbit_eV": 0.0, "states_at_fermi_level_with_spin_orbit_per_eV_per_atom": 0.3, "dimensions_of_bonding": 3, "is_polar": false, "nearest_neighbours_Å": {"La–Sb": 3.21, "La–Te": 3.29}, "neighbours": {"La1": "4 Sb (2 at 3.21, 1 at 3.25 and 1 at 3.26 Å) and 2 Te at 3.29 and 3.30 Å", "La2": "5 Sb at 3.23 to 3.27 Å and 1 Te at 3.30 Å", "Sb1": "6 La (2 at 3.21, 2 at 3.26 and 2 at 3.27 Å) [octahedron]", "Sb2": "6 La (2 at 3.21, 2 at 3.23 and 2 at 3.26 Å) [octahedron]", "Sb3": "6 La (4 at 3.25 and 2 at 3.26 Å) [octahedron]", "Te": "6 La (2 at 3.29 and 4 at 3.30 Å) [TeLa₆ octahedron]"}, "lowest_mixture_of_other_formulas": [{"formula": "La3Sb2Te", "space_group": "Immm", "share_of_atoms": 0.5, "formation_energy_eV_per_atom": -1.672, "structure_is_from": "Alexandria"}, {"formula": "La6Sb5Te", "space_group": "C2/m", "share_of_atoms": 0.5, "formation_energy_eV_per_atom": -1.609, "structure_is_from": "Alexandria"}], "energy_above_that_mixture_meV_per_atom": 0}, "notes_on_the_results": {"notes": ["Another structure of this formula, one from Alexandria in space group I4/mmm, is level with the crystal, and has nearly the same volume.", "The relaxed crystal is itself among the listed phases, one built by analogy with a form of La₄Sb₃Se.", "No lower state came from starting with parallel spins."], "on_the_method": {"known_error": "On compounds with a large volume per atom in our tests, it missed measured formation enthalpies by 0.06 eV per atom and volumes by 1.7% on average. Its competing phases and elements may have used any of our builds. Put on one zero, their energies agreed within 0.13 meV per atom in nine of ten, but about one magnetic run in fifty ended in another state."}}, "run_times": {"relaxation_and_ground_state": ["The learned potential PET-MAD, first guess at the structure, which DFT may not use (16 atoms): 15 s on 4 vCPUs (AMD EPYC).", "r²SCAN+rVV10 single point (16 atoms, 16 k-points, spin-polarised): 29 s on 4 vCPUs (Intel Xeon).", "r²SCAN+rVV10 single point, 4 runs (16 atoms): from 7 s (60 k-points, light settings) to 46 s (180 k-points) on 16 vCPUs, summing to 94 s.", "r²SCAN+rVV10 relaxation (16 atoms, 72 k-points, 5 steps): 35 s on 16 vCPUs (Intel Xeon).", "r²SCAN+rVV10 single point with band energies (16 atoms, 90 k-points, bands at 161 k-points): 78 s on 16 vCPUs (Intel Xeon).", "r²SCAN+rVV10 single point with density of states (16 atoms, 40 k-points, 320-point k-mesh for the density of states): 38 s on 16 vCPUs (Intel Xeon).", "r²SCAN+rVV10+SOC single point with density of states (16 atoms, 40 k-points, 320-point k-mesh for the density of states): 95 s on 16 vCPUs (AMD EPYC).", "Together these used 94 vCPU-minutes."]}}